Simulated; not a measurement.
{"formula": "NiTi2O2(PO4)2", "space_group": "P2_1/c", "property": "magnetic ground state among collinear orders", "method": {"name": "r²SCAN+U (U = 2.4 eV on Ni and 1.4 eV on Ti)", "program": "dft", "known_error": "On oxides and halides with a U in our tests, it told rightly whether a magnet has a net moment or is an antiferromagnet in 158 of 184, missed measured ordered moments by 0.3 μB on average, and gave an order to 10 of 11 that really have none."}, "notes": ["The moments are spins alone, and a site's is that within a sphere whose radius is about 0.4 of its atom's shortest bond.", "In our tests on oxides of divalent Mn or Ni, the gap in r²SCAN with a U was mostly too narrow, by up to 1.8 eV."], "caution": "Some of these results are doubtful; see the notes after them.", "values": {"magnetic_order": "ferromagnetic", "kind_of_order_is_decided_in_this_method": false, "net_moment_μB_per_formula_unit": 2.0, "magnetisation_T": 0.14, "site_moments_μB": {"Ni": 1.71}, "list_of_orders": [{"order": "spins opposed in half of the Ni–Ni pairs at 5.18 Å, half at 7.35 Å and all at 7.41 Å", "energy_meV_per_magnetic_atom": -0.1}, {"order": "spins opposed in half of the Ni–Ni pairs at 5.18 Å, half at 7.35 Å and none at 7.41 Å", "energy_meV_per_magnetic_atom": -0.1}, {"order": "spins opposed in half of the Ni–Ni pairs at 5.18 Å, none at 7.35 Å and all at 7.41 Å", "energy_meV_per_magnetic_atom": -0.1}, {"order": "spins opposed in half of the Ni–Ni pairs at 5.18 Å, all at 7.35 Å and none at 7.41 Å", "energy_meV_per_magnetic_atom": -0.1}, {"order": "parallel spins", "energy_meV_per_magnetic_atom": 0}, {"order": "spins opposed in all of the Ni–Ni pairs at 5.18 Å, half at 7.35 Å and all at 7.41 Å", "energy_meV_per_magnetic_atom": 0.1}]}, "structure": {"cell": {"a": 7.355, "b": 7.354, "c": 7.298, "beta": 119.21}, "sites": [["Ni", "2a", 0, 0, 0], ["Ti", "4e", 0.2642, 0.2229, 0.7899], ["P", "4e", 0.2461, 0.6253, 0.9947], ["O", "4e", 0.0589, 0.7456, 0.4078], ["O", "4e", 0.2199, 0.0013, 0.3147], ["O", "4e", 0.2284, 0.1606, 0.0014], ["O", "4e", 0.2565, 0.5111, 0.175], ["O", "4e", 0.4434, 0.7391, 0.0739]], "relaxed_in": "r²SCAN+U (U = 2.4 eV on Ni and 1.4 eV on Ti)", "starting_structure": "a calculated one from the Materials Project"}, "ground_state": {"method": "r²SCAN+U", "program": "dft", "energy_above_hull_meV_per_atom": 0}, "notes_on_the_results": {"notes": ["By their coarse meshes of k-points, the list's energies can be several meV off.", "The lowest orders that were compared lie within 1 meV per magnetic atom of each other, so in this method the crystal would order only below about 10 K, if at all, unless other pairs of spins couple more strongly.", "The magnetic order is undecided, since the lowest states are too close to rank with confidence. One of them has opposed spins and no net moment, and the values are for another.", "This is the lowest state found from 11 collinear starts. The list's distances and energies, per Ni, are from rougher runs with fewer k-points, on the structure relaxed from parallel spins. With the full k-points, and relaxed only where that promised a gain, the best other state lies within 0.1 meV per Ni of it. In the rougher runs, an opposed order at +0.1 meV per Ni has a gap in r²SCAN+U that is 0.06 eV wider than parallel spins'. The list leaves out further states, from 0.0 up."]}}